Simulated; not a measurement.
{"formula": "La3Te4", "space_group": "I-43d", "property": "relaxed structure and ground state", "method": {"name": "r²SCAN+rVV10", "program": "dft", "spin_orbit_shift_from": {"band gap": "r²SCAN+rVV10+SOC", "formation energy": "r²SCAN+rVV10+SOC"}, "in_general": "The crystal is relaxed with density functional theory in a plane-wave PAW code, using r²SCAN+rVV10, with spin. That is r²SCAN, a meta-GGA functional, with the nonlocal rVV10 term for dispersion forces. DFT starts from a learned potential's guess (PET-MAD or PET-OMat) where that lies near the starting structure, and from the starting structure too where the guess goes far. A few collinear magnetic orders are tried wherever a moment survives, and the relaxation keeps the starting symmetry unless such an order lowers it. All this is at 0 K, for perfectly ordered crystals, without zero-point energy, spin–orbit coupling or a Hubbard U."}, "structure": {"cell": {"a": 9.658}, "sites": [["La", "12a", 0.375, 0, 0.25], ["Te", "16c", 0.0755, 0.0755, 0.0755]], "relaxed_in": "r²SCAN+rVV10", "starting_structure": "a measured one from the Crystallography Open Database", "before_relaxation": {"space_group": "I-43d", "cell": {"a": 9.619}, "sites": [["La", "12a", 0.375, 0, 0.25], ["Te", "16c", 0.083, 0.083, 0.083]]}}, "values": {"volume_Å3_per_atom": 32.17, "density_g_per_cm3": 6.84, "formation_energy_eV_per_atom": -1.871, "cohesive_energy_eV_per_atom": 5.11, "band_gap_eV": 0.0, "formation_energy_with_spin_orbit_eV_per_atom": -1.864, "band_gap_with_spin_orbit_eV": 0.0, "magnetic_order": "none"}, "measured": ["Measured at an unlisted temperature: a = 9.619 Å (Inorganic Materials (USSR) 1, 943, 1965; COD 1537887). The relaxed volume is 1.2% larger. In the measured cell, the relaxed fractional coordinates put every atom within 0.13 Å of its measured place."], "notes_on_the_results": {"notes": ["Relaxed La₃Te₄: space group I-43d, 14 atoms in the primitive cell, 32.17 Å³ per atom, 6.84 g/cm³", "Neighbours: La has 8 Te (4 at 3.26 and 4 at 3.43 Å). Te has 6 La (3 at 3.26 and 3 at 3.43 Å).", "DFT ends in this structure both from the starting structure and from a learned potential's guess.", "Formation energy: −1.871 eV per atom, from double hcp La (space group P6_3/mmc) and trigonal Te (space group P3_121).", "Magnetism: no moments. No lower state came from starting with parallel or opposed spins.", "Band gap (r²SCAN+rVV10): none, so it is a metal. The density of states at the Fermi level, averaged over about 0.1 eV, is 0.89 per eV per atom.", "In r²SCAN+rVV10 it is a metal with spin–orbit coupling and without it. The coupling lowers the density of states at the Fermi level by 0.01 per eV per atom, to 0.88.", "In r²SCAN+rVV10 the coupling raises the formation energy by 0.007 eV per atom, to −1.864."]}, "run_times": {"this_calculation": ["r²SCAN+rVV10 single point, 6 runs (14 atoms): from 19 s (128 k-points, light settings) to 92 s (3×3×3 k-mesh, spin-polarised) on 4 vCPUs, summing to 5.0 min.", "r²SCAN+rVV10 single point, 7 runs (spin-polarised, light settings): from 21 s (14 atoms, 5×5×5 k-mesh) to 2.8 min (28 atoms, 64 k-points) on 16 vCPUs (AMD EPYC), summing to 8.5 min.", "r²SCAN+rVV10 relaxation (14 atoms, 5×5×5 k-mesh, 4 steps): 42 s on 16 vCPUs (AMD EPYC).", "r²SCAN+rVV10 relaxation (14 atoms, 32 k-points, 5 steps): 76 s on 4 vCPUs (AMD EPYC).", "r²SCAN+rVV10 single point with band energies, 2 runs (14 atoms, 5×5×5 k-mesh, bands at 29 k-points): 17 to 22 s each on 16 vCPUs (AMD EPYC).", "r²SCAN+rVV10 single point with density of states (14 atoms, 4×4×4 k-mesh, 8×8×8 k-mesh for the density of states): 15 s on 16 vCPUs (AMD EPYC).", "r²SCAN+rVV10+SOC single point with density of states (14 atoms, 4×4×4 k-mesh, 8×8×8 k-mesh for the density of states): 2.2 min on 16 vCPUs (AMD EPYC).", "Together these used 3.7 vCPU-hours."]}}